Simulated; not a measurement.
{"formula": "Y2ZrCo2", "space_group": "Immm", "property": "plasma frequency and Fermi velocity", "method": {"name": "r²SCAN", "program": "The DFT code and BoltzTraP2 26.3.1", "known_error": "In our tests on 28 metals, its plasma frequencies missed the measured ones by 13% in the median and were mostly too high, most of all in the magnets Fe and FeSn, at 1.7 and 2.6 times the measured."}, "notes": ["BoltzTraP2 interpolated the bands from 2240 irreducible k-points. The sums over the Fermi surface are at 300 K, without spin–orbit coupling, averaged over magnetic domains. The plasma frequency is Drude's, unscreened. All electrons are taken to have one mean free path λ, which isn't calculated. Correlations that make electrons heavier are left out.", "These are the figures of the magnetic order that is given, and can change much with that order.", "The remaining notes are on the crystal's structure and ground state.", "r²SCAN puts the magnetic metals Cr, Fe and Co too low in energy beside many of their compounds, so one that has been made can seem unstable, most of all where that element is among its competing phases.", "r²SCAN can give a metal moments that are too large, or that the real one lacks, and can choose the wrong order."], "caution": "The crystal's structure or ground state is in some doubt; see the notes after the results.", "values": {"plasma_frequency_eV": 2.71, "rms_fermi_velocity_1e5_m_per_s": 2.63, "resistivity_times_mean_free_path_1e-16_ohm_m2": 19.3, "lowest_plasma_frequency_eV": 1.74, "highest_plasma_frequency_eV": 3.34, "resistivity_times_mean_free_path_along_best_axis_1e-16_ohm_m2": 12.9, "resistivity_times_mean_free_path_along_worst_axis_1e-16_ohm_m2": 44.2}, "structure": {"cell": {"a": 3.765, "b": 5.783, "c": 9.509}, "sites": [["Y", "4i", 0, 0, 0.3005], ["Zr", "2b", 0, 0.5, 0.5], ["Co", "4g", 0, 0.3031, 0]], "relaxed_in": "r²SCAN", "starting_structure": "a calculated one from the Alexandria database"}, "ground_state": {"method": "r²SCAN", "program": "dft", "energy_above_hull_meV_per_atom": 101, "magnetic_order": "antiferromagnetic"}, "notes_on_the_results": {"notes": ["The plasma frequency is 3.34 eV along a, 2.82 along b and 1.74 along c, with a root mean square of 2.71. On their own k-mesh, these sums have 0.84 states per eV and atom at the Fermi level.", "The resistivity times λ is 12.9 × 10⁻¹⁶ Ω m² along a, 18.2 along b and 44.2 along c, with a harmonic mean of 19.3.", "The remaining notes are on the crystal's structure and ground state.", "In its magnetic order, a distortion strains the crystal by up to 0.3% and shifts atoms by up to 0.02 Å, which is averaged out in the structure that is given."]}, "run_times": {"this_property": ["r²SCAN single point with band energies, 11 runs (10 atoms, 480 k-points, spin-polarised): from 48 s (bands at 290 k-points) to 79 s (bands at 560 k-points) on 16 vCPUs (AMD EPYC), summing to 12 min.", "BoltzTraP2, band interpolation and Boltzmann transport, 4 runs (10 atoms, 16 bands): from 4 s (112 irreducible k-points) to 30 s (2,240 irreducible k-points) on 4 vCPUs (AMD EPYC), summing to 46 s.", "Together these used 3.2 vCPU-hours."]}}